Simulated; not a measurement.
{"formula": "Ca3Co4P4", "space_group": "I-43m", "property": "relaxed structure and formation energy", "method": {"name": "r²SCAN", "program": "dft", "known_error": "On magnetic metals in our tests, it missed measured formation enthalpies by 0.08 eV per atom and volumes by 2% on average. Its competing phases and elements may have used one too. Put on one zero, their energies agreed within 0.13 meV per atom in nine of ten, but about one magnetic run in fifty ended in another state."}, "notes": ["A learned potential took the relaxation's first steps, and DFT finished it. No distortion of lower symmetry was looked for, except any that an order of spins or orbitals brings, so the crystal may be unstable against one.", "The hull is built from a list of measured and predicted phases of these elements, in the same method. Most of those were relaxed by a learned potential and then loosely by DFT, which in a few left the potential's cell as it was.", "In our tests the cohesive energies of 22 transition metals missed by 0.4 eV per atom on average, and a compound carries its elements' errors in proportion.", "The states at the Fermi level are averaged over about 0.1 eV.", "The formation energy is relative to fcc Ca, ferromagnetic fcc Co (lower in r²SCAN than its usual form) and black P (measured enthalpies usually start from red P or else from white P, which lies higher).", "Our list of phases has no other structure of this formula, so none was compared.", "r²SCAN puts the magnetic metals Cr, Fe and Co too low in energy beside many of their compounds, so one that has been made can seem unstable, most of all where that element is among its competing phases. In our tests, the formation energies of CoSb, Co₂P, Zr₂Co, HfCo₂, FeGe, FeSi and Cr₃Si lay about 0.1 to 0.2 eV per atom above measured ones, but those of Pt's alloys with Cr or Fe (CrPt₃, FePt, FePt₃ and Fe₃Pt) lay about as far below.", "r²SCAN can give a metal moments that are too large, or that the real one lacks, and can choose the wrong order."], "caution": "Some of these results are doubtful; see the notes after them.", "values": {"formation_energy_eV_per_atom": -0.846, "energy_above_hull_meV_per_atom": 42, "cohesive_energy_eV_per_atom": 4.36, "band_gap_eV": 0.0, "states_at_fermi_level_per_eV_per_atom": 0.29, "unenhanced_sommerfeld_coefficient_mJ_per_K2_per_mol_of_atoms": 0.69, "density_g_per_cm3": 4.71, "volume_Å3_per_atom": 15.37, "magnetic_order": "ferromagnetic", "kind_of_order_is_decided_in_this_method": false, "net_moment_μB_per_formula_unit": 2.02, "dimensions_of_bonding": 3, "is_polar": false, "nearest_neighbours_Å": {"Co–P": 2.18, "Ca–P": 2.85}, "neighbours": {"Ca": "8 P (4 at 2.85 and 4 at 3.36 Å) and 4 Co at 2.87 Å [CaP₈ triangular dodecahedron]", "Co": "4 P (1 at 2.18 and 3 at 2.28 Å) and 3 Co at 2.65 Å [CoP₄ tetrahedron, angles 106 to 113°]", "P": "4 Co (1 at 2.18 and 3 at 2.28 Å) and 6 Ca (3 at 2.85 and 3 at 3.36 Å)"}, "shortest_distances_of_other_pairs_Å": {"Ca–Ca": 3.48}, "lowest_mixture_of_other_formulas": [{"formula": "CaCo2P2", "space_group": "I4/mmm", "share_of_atoms": 0.682, "formation_energy_eV_per_atom": -0.858, "structure_is_from": "the Materials Project"}, {"formula": "Ca3P2", "space_group": "C2/m", "share_of_atoms": 0.227, "formation_energy_eV_per_atom": -1.334, "structure_is_from": "OQMD"}, {"formula": "Co", "share_of_atoms": 0.091}], "energy_above_that_mixture_meV_per_atom": 42}, "structure": {"cell": {"a": 6.967}, "sites": [["Ca", "6b", 0, 0.5, 0.5], ["Co", "8c", 0.1343, 0.1343, 0.1343], ["P", "8c", 0.315, 0.315, 0.315]], "relaxed_in": "r²SCAN", "before_relaxation": {"source": "a calculated one from the Alexandria database", "space_group": "I-43m", "cell": {"a": 7.018}, "sites": [["Ca", "6b", 0, 0.5, 0.5], ["Co", "8c", 0.1357, 0.1357, 0.1357], ["P", "8c", 0.3156, 0.3156, 0.3156]]}}, "notes_on_the_results": {"notes": ["Through its 8 P, Ca shares faces with 4 Ca and 4 Co, edges with 8 Ca and 4 Co, and corners with 8 Ca and 12 Co. Through its 4 P, Co shares faces with 3 Ca, edges with 3 Ca and 3 Co, and corners with 9 Ca and 6 Co (Co–P–Co 138°).", "The relaxed crystal is itself among the listed phases, one from Alexandria.", "The magnetic order is undecided, since the lowest states are too close to rank with confidence.", "Its electrons could fill whole bands, but these overlap the next by at least 1.33 eV."]}, "run_times": {"relaxation_and_ground_state": ["The learned potential PET-OMat, first guess at the structure, which DFT may not use (11 atoms): 11 s on 4 vCPUs (AMD EPYC).", "r²SCAN single point, 6 runs: from 10 s (11 atoms, 7×7×7 k-mesh, light settings) to 25 s (11 atoms, 8×8×8 k-mesh, spin-polarised) on 4 vCPUs (AMD EPYC), summing to 1.7 min.", "r²SCAN single point, 5 runs (spin-polarised): from 19 s (22 atoms, 128 k-points, light settings) to 37 s (44 atoms, 128 k-points) on 16 vCPUs (AMD EPYC), summing to 2.4 min.", "r²SCAN relaxation, 3 runs (spin-polarised, 5 steps): from 14 s (11 atoms, 6×6×6 k-mesh) to 47 s (44 atoms, 4×4×4 k-mesh) on 16 vCPUs (AMD EPYC), summing to 97 s.", "r²SCAN single point, 2 runs (spin-polarised, light settings): 39 s (11 atoms, 7×7×7 k-mesh) and 68 s (44 atoms, 4×4×4 k-mesh) on 16 vCPUs (AMD EPYC).", "r²SCAN single point (11 atoms, 7×7×7 k-mesh, spin-polarised, light settings): 67 s on 4 vCPUs (AMD EPYC).", "r²SCAN single point with band energies, 2 runs (11 atoms, 8×8×8 k-mesh, spin-polarised): 12 s (bands at 27 k-points) and 20 s (bands at 68 k-points) on 16 vCPUs (AMD EPYC).", "r²SCAN single point with band energies (11 atoms, 8×8×8 k-mesh, bands at 9 k-points, spin-polarised): 30 s on 4 vCPUs (AMD EPYC).", "Together these used 1.9 vCPU-hours."]}}